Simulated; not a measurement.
{"formula": "AgCuO2", "space_group": "P6_3/mmc", "property": "effective masses", "method": {"name": "r²SCAN without spin–orbit coupling or phonons, as the bare bands' conductivity masses, averaged over each edge's carriers at 300 K", "program": "The DFT code and BoltzTraP2 26.3.1", "known_error": "We have no test on magnets, whose masses depend strongly on the functional."}, "notes": ["A carrier's mass is the harmonic mean over directions.", "The distance to the next band is the least at one k-point, among the states within 0.1 eV of the edge.", "The moments are held in their order, which a real crystal may have lost at 300 K. Another order, even of nearly the same energy, can halve or double a heavy mass.", "Coordinates of k are in the reciprocal axes of the conventional cell.", "The remaining notes are on the crystal's structure and ground state.", "r²SCAN can choose the wrong magnetic order, or give one to a crystal that really has none."], "caution": "Some of these results are doubtful; see the notes after them.", "structure": {"cell": {"a": 2.962, "c": 12.311}, "sites": [["Ag", "2c", "1/3", "2/3", 0.25], ["Cu", "2a", 0, 0, 0], ["O", "4f", "1/3", "2/3", 0.0821]], "relaxed_in": "r²SCAN", "starting_structure": "a calculated one from the Alexandria database"}, "values": {"electron_mass_mₑ": 0.84, "electron_masses_by_direction_mₑ": {"in the ab plane": 0.66, "along c": 1.8}, "electron_density_of_states_mass_mₑ": 2.8, "effective_density_of_conduction_states_at_300_K_per_cm3": 1.2e+20, "conduction_bottom_at": "near k = (0.32, 0, 0.5)", "distance_to_the_next_conduction_band_of_its_spin_eV": 1.14, "hole_mass_mₑ": 0.66, "hole_masses_by_direction_mₑ": {"in the ab plane": 0.65, "along c": 0.68}, "hole_density_of_states_mass_mₑ": 2.2, "effective_density_of_valence_states_at_300_K_per_cm3": 8.2e+19, "valence_top_at": "L", "distance_to_the_next_valence_band_of_its_spin_eV": 0.25}, "ground_state": {"method": "r²SCAN", "program": "dft", "energy_above_hull_meV_per_atom": 0, "magnetic_order": "antiferromagnetic"}, "notes_on_the_results": {"notes": ["The gap of these bands, 0.21 eV, is well under HSE06's, 1.12, but HSE06 can overstate the gaps of such compounds, so either may be the nearer.", "The real crystal may be a metal, without these band edges.", "The remaining notes are on the crystal's structure and ground state.", "A non-collinear magnetic order, of which none was calculated, is likely to be lower.", "Without a U, the gap in r²SCAN of a compound with moments on an open d shell can be several times too narrow."]}, "run_times": {"this_property": ["r²SCAN single point with band energies, 6 runs (8 atoms, 1,600 k-points, spin-polarised): from 13 s (bands at 1 k-point) to 28 s (bands at 320 k-points) on 16 vCPUs, summing to 2.0 min.", "BoltzTraP2, band interpolation and Boltzmann transport (8 atoms, 8 bands, 589 irreducible k-points): 19 s on 4 vCPUs (AMD EPYC).", "Together these used 33 vCPU-minutes."]}}